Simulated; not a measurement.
{"formula": "Ni3Pt", "space_group": "Pm-3m", "property": "dilute substitutional solute", "of": {"solute": "Sc"}, "method": {"name": "r²SCAN supercell, relaxed in a fixed cell and corrected for its strain", "program": "dft", "known_error": "In pure non-magnetic metals, plain r²SCAN missed 22 measured heats of solution by 0.13 eV on average and up to 0.5, 32 changes of volume by 0.6 Å³ and up to 3.8, with transition metals' the worst, and 18 bindings with a vacancy by 0.07 eV and up to 0.2, and all three heats at saturation were 0.3 to 0.7 eV too high; no compound was checked; no magnet was checked in this functional."}, "notes": ["One atom of Sc took the place of one of Ni or Pt in a ferromagnetic supercell of 64 atoms that repeats every 10.2 Å, and the atoms were relaxed in the fixed cell. Each of two unlike sites was calculated.", "No site between the atoms was calculated. Each relaxation kept its starting symmetry, so a lower form with less would have been missed. Zero-point motion and the entropy of vibrations are left out.", "The values leave out spin–orbit coupling.", "The remaining notes are on the crystal's structure and ground state.", "r²SCAN can give a metal moments that are too large, or that the real one lacks, and can choose the wrong order."], "values": {"replaces": "Ni", "heat_of_solution_from_its_element_eV": -1.76, "chemical_potential_of_the_replaced_atom_for_that_heat_from_its_element_eV": -0.05, "heat_of_solution_at_saturation_eV": 1.69, "change_of_volume_Å3_per_solute_atom": 7.6, "solute_moment_μB": -0.1}, "structure": {"cell": {"a": 3.623}, "sites": [["Ni", "3c", 0, 0.5, 0.5], ["Pt", "1a", 0, 0, 0]], "relaxed_in": "r²SCAN", "starting_structure": "a calculated one from the Materials Project"}, "ground_state": {"method": "r²SCAN", "program": "dft", "energy_above_hull_meV_per_atom": 0, "magnetic_order": "ferromagnetic"}, "notes_on_the_results": {"notes": ["Its heat of solution on Ni is −1.76 eV, counted from hcp Sc (space group P6_3/mmc, ferromagnetic in r²SCAN, unlike the real metal; the moments lower it by about 40 meV per atom), so dissolving it gives off heat. That is for the growth of the host that favours the solute most, with a chemical potential, counted from the element at 0 K, of −0.05 eV for Ni, in equilibrium with solid NiPt from the Materials Project. It would be −1.01 eV on Pt, in the growth that favours each. So those differences aren't site preferences. In a growth in which the host is poorest in Ni, the Sc prefers the site of Ni to that of Pt by 0.89 eV. In a growth in which the host is poorest in Pt, the Sc prefers the site of Ni to that of Pt by 0.70 eV. At saturation the heat on Ni is 1.69 eV, with chemical potentials, counted from the elements at 0 K, of −3.40 eV for Sc and 0.00 eV for Ni, in equilibrium with elemental Ni and solid ScPt₃ from the Materials Project. The higher that is, the less dissolves.", "Relaxing moves the nearest atoms: 8 Ni by 0.07 Å outwards on average; 4 Pt by 0.04 Å outwards on average. By the cell's stress and the host's bulk modulus, each atom of Sc would swell the crystal by 7.6 Å³, or 64% of a mean atom's volume. For the fixed cell's strain, 0.03 eV has been taken off its energy there. For so large a misfit, larger cells changed the heats by up to 0.2 eV in our tests. The Sc has a moment of 0.13 μB, against the host's. It changes the crystal's net moment by −2.53 μB."]}, "run_times": {"this_property": ["Choice of a supercell: 4 s on 16 vCPUs (AMD EPYC).", "r²SCAN single point, 3 runs (4 atoms, 3,456 k-points, spin-polarised): 12 to 16 s each on 4 vCPUs (AMD EPYC), summing to 44 s.", "r²SCAN single point, 6 runs (64 atoms, spin-polarised): from 49 s (3×3×3 k-mesh) to 7.7 min (6×6×6 k-mesh) on 16 vCPUs (AMD EPYC), summing to 15 min.", "r²SCAN relaxation in a fixed cell, 4 runs (64 atoms, 3×3×3 k-mesh, spin-polarised): from 72 s (4 steps) to 1.7 min (5 steps) on 16 vCPUs (AMD EPYC), summing to 5.7 min.", "Together these used 5.6 vCPU-hours.", "Its runs, timed or not, include those on the perfect crystal, but not any shared ones behind its elements' energies and its competing phases."]}}